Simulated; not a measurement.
{"series": "Ions by the loss of L from TiF4L (L neutral), in the gas", "what_changes": "the ligand L", "about": "These values are gathered from the members' own records, and the series may have further members that aren't given here. A pair of members is compared in the methods that have both. The methods disagree on it if two put it in opposite orders, each by more than any stated margin, and it's otherwise too close to tell if one is within that margin. Signs are counted likewise. A percentage is null where the mean size is within the margin. Agreement between methods doesn't show that they're right.", "quantities": [{"quantity": "the threshold at 0 K of dissociative ionisation, in eV", "methods_and_checks": ["A threshold is the least energy that an electron has to bring for the parts at rest, with no barrier or resonance calculated, and a negative one means that the step gives out energy. Single points in PySCF, in a triple-zeta basis with diffuse functions (quadruple zeta for CCSD(T)), on ωB97X-D3(BJ) structures, with a shared spin–orbit shift and, unless the value is vertical, zero-point energy. A member may never have been made. Each ion has the lowest form that any start reached. Other isomers weren't searched for, and may lie lower. The check that follows covers only the members that are marked as within it. On 16 measured thresholds of dissociative ionisation (of halomethanes, three hydrides and three carbonyls), ωB97M-V is off by a mean of 0.25 eV (2.1%), which passes the limit of 3% that was set beforehand, as do its trends."], "members": [{"member": "e⁻ + TiF4(C2H4) → TiF4⁺ + C2H4 + 2 e⁻ (L = C2H4, ethylene)", "ωB97M-V": 14.53, "PBE0-D3(BJ)": 14.45, "r²SCAN-D4": 14.48, "B2GP-PLYP-D3(BJ)": 14.56, "CCSD(T)": 14.63}, {"member": "e⁻ + TiF4(CO) → TiF4⁺ + CO + 2 e⁻ (L = CO, carbonyl)", "ωB97M-V": 14.5, "PBE0-D3(BJ)": 14.44, "r²SCAN-D4": 14.46, "B2GP-PLYP-D3(BJ)": 14.56, "CCSD(T)": 14.61}, {"member": "e⁻ + TiF4(PH3) → TiF4⁺ + PH3 + 2 e⁻ (L = PH3, phosphine)", "ωB97M-V": 14.55, "PBE0-D3(BJ)": 14.53, "r²SCAN-D4": 14.53, "B2GP-PLYP-D3(BJ)": 14.67, "CCSD(T)": 14.7}, {"member": "e⁻ + TiF4(PMe3) → TiF4⁺ + PMe3 + 2 e⁻ (L = PMe3, trimethylphosphine)", "ωB97M-V": 15.02, "PBE0-D3(BJ)": 15.03, "r²SCAN-D4": 15.02, "B2GP-PLYP-D3(BJ)": 15.16}, {"member": "e⁻ + TiF4(AsH3) → TiF4⁺ + AsH3 + 2 e⁻ (L = AsH3, arsine)", "ωB97M-V": 14.49, "PBE0-D3(BJ)": 14.45, "r²SCAN-D4": 14.45, "B2GP-PLYP-D3(BJ)": 14.61, "CCSD(T)": 14.6}, {"member": "e⁻ + TiF4(NH3) → TiF4⁺ + NH3 + 2 e⁻ (L = NH3, ammine)", "ωB97M-V": 15.13, "PBE0-D3(BJ)": 15.04, "r²SCAN-D4": 15.08, "B2GP-PLYP-D3(BJ)": 15.17, "CCSD(T)": 15.27}, {"member": "e⁻ + TiF4(NHMe2) → TiF4⁺ + HNMe2 + 2 e⁻ (L = NHMe2, dimethylamine)", "ωB97M-V": 15.33, "PBE0-D3(BJ)": 15.22, "r²SCAN-D4": 15.28, "B2GP-PLYP-D3(BJ)": 15.41}, {"member": "e⁻ + TiF4(NMe3) → TiF4⁺ + NMe3 + 2 e⁻ (L = NMe3, trimethylamine)", "ωB97M-V": 15.34, "PBE0-D3(BJ)": 15.21, "r²SCAN-D4": 15.28, "B2GP-PLYP-D3(BJ)": 15.44}, {"member": "e⁻ + TiF4(py) → TiF4⁺ + pyridine + 2 e⁻ (L = py, pyridine)", "ωB97M-V": 15.22, "PBE0-D3(BJ)": 15.13, "r²SCAN-D4": 15.18, "B2GP-PLYP-D3(BJ)": 15.31}, {"member": "e⁻ + TiF4(NCMe) → TiF4⁺ + MeCN + 2 e⁻ (L = NCMe, acetonitrile)", "ωB97M-V": 14.89, "PBE0-D3(BJ)": 14.81, "r²SCAN-D4": 14.85, "B2GP-PLYP-D3(BJ)": 14.96, "CCSD(T)": 15.04}, {"member": "e⁻ + TiF4(OH2) → TiF4⁺ + H2O + 2 e⁻ (L = OH2, aqua)", "ωB97M-V": 14.86, "PBE0-D3(BJ)": 14.74, "r²SCAN-D4": 14.81, "B2GP-PLYP-D3(BJ)": 14.88, "CCSD(T)": 14.98}, {"member": "e⁻ + TiF4(OMe2) → TiF4⁺ + Me2O + 2 e⁻ (L = OMe2, dimethyl ether)", "ωB97M-V": 15.02, "PBE0-D3(BJ)": 14.87, "r²SCAN-D4": 14.96, "B2GP-PLYP-D3(BJ)": 15.08}, {"member": "e⁻ + TiF4(thf) → TiF4⁺ + THF + 2 e⁻ (L = thf, tetrahydrofuran)", "ωB97M-V": 15.12, "PBE0-D3(BJ)": 14.98, "r²SCAN-D4": 15.05, "B2GP-PLYP-D3(BJ)": 15.19}, {"member": "e⁻ + TiF4(SMe2) → TiF4⁺ + Me2S + 2 e⁻ (L = SMe2, dimethyl sulfide)", "ωB97M-V": 14.9, "PBE0-D3(BJ)": 14.85, "r²SCAN-D4": 14.89, "B2GP-PLYP-D3(BJ)": 15.0}], "agreement": {"margin": 0.05, "all methods": {"on_each_member's_sign": {"agree": 14, "disagree": 0}, "on_each_pair's_order": {"agree": 77, "disagree": 0, "too_close_to_tell": 14}}, "PBE0-D3(BJ) against ωB97M-V": {"on_each_member's_sign": {"agree": 14, "disagree": 0}, "on_each_pair's_order": {"agree": 77, "disagree": 0, "too_close_to_tell": 14}, "mean_difference": -0.0821, "mean_absolute_difference_as_percent_of_the_mean_size": 0.6, "mean_absolute_difference_in_changes_between_members_as_percent_of_their_mean_size": 15.5}, "r²SCAN-D4 against ωB97M-V": {"on_each_member's_sign": {"agree": 14, "disagree": 0}, "on_each_pair's_order": {"agree": 79, "disagree": 0, "too_close_to_tell": 12}, "mean_difference": -0.0414, "mean_absolute_difference_as_percent_of_the_mean_size": 0.3, "mean_absolute_difference_in_changes_between_members_as_percent_of_their_mean_size": 6.1}, "B2GP-PLYP-D3(BJ) against ωB97M-V": {"on_each_member's_sign": {"agree": 14, "disagree": 0}, "on_each_pair's_order": {"agree": 78, "disagree": 0, "too_close_to_tell": 13}, "mean_difference": 0.0786, "mean_absolute_difference_as_percent_of_the_mean_size": 0.5, "mean_absolute_difference_in_changes_between_members_as_percent_of_their_mean_size": 11.8}, "CCSD(T) against ωB97M-V": {"on_each_member's_sign": {"agree": 7, "disagree": 0}, "on_each_pair's_order": {"agree": 15, "disagree": 0, "too_close_to_tell": 6}, "mean_difference": 0.126, "mean_absolute_difference_as_percent_of_the_mean_size": 0.9, "mean_absolute_difference_in_changes_between_members_as_percent_of_their_mean_size": 8.6}}}, {"quantity": "the threshold at 0 K of dissociative attachment, with the electron on what remains, in eV", "methods_and_checks": ["A threshold is the least energy that an electron has to bring for the parts at rest, with no barrier or resonance calculated, and a negative one means that the step gives out energy. Single points in PySCF, in a triple-zeta basis with diffuse functions (quadruple zeta for CCSD(T)), on ωB97X-D3(BJ) structures, with a shared spin–orbit shift and, unless the value is vertical, zero-point energy. A member may never have been made. Each ion has the lowest form that any start reached. Other isomers weren't searched for, and may lie lower. Thresholds of attachment aren't checked against measurements."], "members": [{"member": "e⁻ + TiF4(C2H4) → TiF4⁻ + C2H4 (L = C2H4, ethylene)", "ωB97M-V": -1.61, "PBE0-D3(BJ)": -1.43, "r²SCAN-D4": -0.98, "B2GP-PLYP-D3(BJ)": -1.47, "CCSD(T)": -1.49}, {"member": "e⁻ + TiF4(CO) → TiF4⁻ + CO (L = CO, carbonyl)", "ωB97M-V": -1.64, "PBE0-D3(BJ)": -1.44, "r²SCAN-D4": -1.01, "B2GP-PLYP-D3(BJ)": -1.48, "CCSD(T)": -1.5}, {"member": "e⁻ + TiF4(PH3) → TiF4⁻ + PH3 (L = PH3, phosphine)", "ωB97M-V": -1.59, "PBE0-D3(BJ)": -1.35, "r²SCAN-D4": -0.94, "B2GP-PLYP-D3(BJ)": -1.37, "CCSD(T)": -1.42}, {"member": "e⁻ + TiF4(PMe3) → TiF4⁻ + PMe3 (L = PMe3, trimethylphosphine)", "ωB97M-V": -1.12, "PBE0-D3(BJ)": -0.85, "r²SCAN-D4": -0.45, "B2GP-PLYP-D3(BJ)": -0.88}, {"member": "e⁻ + TiF4(AsH3) → TiF4⁻ + AsH3 (L = AsH3, arsine)", "ωB97M-V": -1.65, "PBE0-D3(BJ)": -1.43, "r²SCAN-D4": -1.02, "B2GP-PLYP-D3(BJ)": -1.43, "CCSD(T)": -1.52}, {"member": "e⁻ + TiF4(NH3) → TiF4⁻ + NH3 (L = NH3, ammine)", "ωB97M-V": -1.01, "PBE0-D3(BJ)": -0.83, "r²SCAN-D4": -0.39, "B2GP-PLYP-D3(BJ)": -0.86, "CCSD(T)": -0.84}, {"member": "e⁻ + TiF4(NHMe2) → TiF4⁻ + HNMe2 (L = NHMe2, dimethylamine)", "ωB97M-V": -0.81, "PBE0-D3(BJ)": -0.65, "r²SCAN-D4": -0.18, "B2GP-PLYP-D3(BJ)": -0.62}, {"member": "e⁻ + TiF4(NMe3) → TiF4⁻ + NMe3 (L = NMe3, trimethylamine)", "ωB97M-V": -0.79, "PBE0-D3(BJ)": -0.67, "r²SCAN-D4": -0.19, "B2GP-PLYP-D3(BJ)": -0.59}, {"member": "e⁻ + TiF4(py) → TiF4⁻ + pyridine (L = py, pyridine)", "ωB97M-V": -0.92, "PBE0-D3(BJ)": -0.75, "r²SCAN-D4": -0.29, "B2GP-PLYP-D3(BJ)": -0.73}, {"member": "e⁻ + TiF4(NCMe) → TiF4⁻ + MeCN (L = NCMe, acetonitrile)", "ωB97M-V": -1.24, "PBE0-D3(BJ)": -1.07, "r²SCAN-D4": -0.62, "B2GP-PLYP-D3(BJ)": -1.08, "CCSD(T)": -1.07}, {"member": "e⁻ + TiF4(OH2) → TiF4⁻ + H2O (L = OH2, aqua)", "ωB97M-V": -1.28, "PBE0-D3(BJ)": -1.13, "r²SCAN-D4": -0.65, "B2GP-PLYP-D3(BJ)": -1.15, "CCSD(T)": -1.14}, {"member": "e⁻ + TiF4(OMe2) → TiF4⁻ + Me2O (L = OMe2, dimethyl ether)", "ωB97M-V": -1.12, "PBE0-D3(BJ)": -1.0, "r²SCAN-D4": -0.5, "B2GP-PLYP-D3(BJ)": -0.96}, {"member": "e⁻ + TiF4(thf) → TiF4⁻ + THF (L = thf, tetrahydrofuran)", "ωB97M-V": -1.02, "PBE0-D3(BJ)": -0.9, "r²SCAN-D4": -0.41, "B2GP-PLYP-D3(BJ)": -0.85}, {"member": "e⁻ + TiF4(SMe2) → TiF4⁻ + Me2S (L = SMe2, dimethyl sulfide)", "ωB97M-V": -1.24, "PBE0-D3(BJ)": -1.03, "r²SCAN-D4": -0.57, "B2GP-PLYP-D3(BJ)": -1.04}], "agreement": {"margin": 0.05, "all methods": {"on_each_member's_sign": {"agree": 14, "disagree": 0}, "on_each_pair's_order": {"agree": 77, "disagree": 0, "too_close_to_tell": 14}}, "PBE0-D3(BJ) against ωB97M-V": {"on_each_member's_sign": {"agree": 14, "disagree": 0}, "on_each_pair's_order": {"agree": 77, "disagree": 0, "too_close_to_tell": 14}, "mean_difference": 0.179, "mean_absolute_difference_as_percent_of_the_mean_size": 14.7, "mean_absolute_difference_in_changes_between_members_as_percent_of_their_mean_size": 14.9}, "r²SCAN-D4 against ωB97M-V": {"on_each_member's_sign": {"agree": 14, "disagree": 0}, "on_each_pair's_order": {"agree": 79, "disagree": 0, "too_close_to_tell": 12}, "mean_difference": 0.631, "mean_absolute_difference_as_percent_of_the_mean_size": 51.9, "mean_absolute_difference_in_changes_between_members_as_percent_of_their_mean_size": 6.1}, "B2GP-PLYP-D3(BJ) against ωB97M-V": {"on_each_member's_sign": {"agree": 14, "disagree": 0}, "on_each_pair's_order": {"agree": 78, "disagree": 0, "too_close_to_tell": 13}, "mean_difference": 0.181, "mean_absolute_difference_as_percent_of_the_mean_size": 14.8, "mean_absolute_difference_in_changes_between_members_as_percent_of_their_mean_size": 10.9}, "CCSD(T) against ωB97M-V": {"on_each_member's_sign": {"agree": 7, "disagree": 0}, "on_each_pair's_order": {"agree": 15, "disagree": 0, "too_close_to_tell": 6}, "mean_difference": 0.149, "mean_absolute_difference_as_percent_of_the_mean_size": 10.4, "mean_absolute_difference_in_changes_between_members_as_percent_of_their_mean_size": 8.5}}}]}